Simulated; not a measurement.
{"formula": "La3RhSn", "space_group": "Pnma", "property": "plasma frequency and Fermi velocity", "method": {"name": "r²SCAN", "program": "The DFT code and BoltzTraP2 26.3.1", "known_error": "In our tests on 28 metals, its plasma frequencies missed the measured ones by 13% in the median and were mostly too high, most of all in the magnets Fe and FeSn, at 1.7 and 2.6 times the measured."}, "notes": ["BoltzTraP2 interpolated the bands from 420 irreducible k-points. The sums over the Fermi surface are at 300 K, without spin–orbit coupling. The plasma frequency is Drude's, unscreened. All electrons are taken to have one mean free path λ, which isn't calculated. Correlations that make electrons heavier are left out."], "structure": {"cell": {"a": 8.469, "b": 4.737, "c": 15.312}, "sites": [["La", "4c", 0.0274, 0.25, 0.1068], ["La", "4c", 0.1439, 0.25, 0.5091], ["La", "4c", 0.3092, 0.25, 0.7868], ["Rh", "4c", 0.1699, 0.25, 0.9396], ["Sn", "4c", 0.4113, 0.25, 0.1752]], "relaxed_in": "r²SCAN", "starting_structure": "a calculated one from the Alexandria database"}, "values": {"plasma_frequency_eV": 1.54, "rms_fermi_velocity_1e5_m_per_s": 2.01, "resistivity_times_mean_free_path_1e-16_ohm_m2": 44.5, "lowest_plasma_frequency_eV": 1.0, "highest_plasma_frequency_eV": 1.79, "resistivity_times_mean_free_path_along_best_axis_1e-16_ohm_m2": 33.5, "resistivity_times_mean_free_path_along_worst_axis_1e-16_ohm_m2": 96.4}, "ground_state": {"method": "r²SCAN", "program": "dft", "energy_above_hull_meV_per_atom": 4, "magnetic_order": "none"}, "notes_on_the_results": {"notes": ["The plasma frequency is 1.79 eV along b, 1.71 along a and 1.00 along c, with a root mean square of 1.54. On their own k-mesh, these sums have 0.69 states per eV and atom at the Fermi level.", "The resistivity times λ is 33.5 × 10⁻¹⁶ Ω m² along b, 36.6 along a and 96.4 along c, with a harmonic mean of 44.5."]}, "run_times": {"this_property": ["r²SCAN single point with band energies, 7 runs (20 atoms, 72 k-points): from 26 s (bands at 32 k-points) to 2.7 min (bands at 320 k-points) on 16 vCPUs, summing to 11 min.", "BoltzTraP2, band interpolation and Boltzmann transport, 4 runs (20 atoms, 11 bands): from 2 s (32 irreducible k-points) to 3 s (420 irreducible k-points) on 4 vCPUs (AMD EPYC), summing to 9 s.", "Together these used 2.9 vCPU-hours."]}}